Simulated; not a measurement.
{"formula": "PbZn(SeO4)2", "space_group": "R-3", "property": "band gap", "method": {"name": "HSE06, without phonons or spin–orbit coupling, but for the values that name the coupling", "program": "dft", "known_error": "In our tests on 56 compounds of Tl, Pb or Bi, HSE06 without spin–orbit coupling missed the measured gap by 0.5 eV on average, and was usually too wide."}, "notes": ["HSE06's band edges were sought on its k-mesh, at points where the ground state's bands lie at or near their edges, and where its own levels pointed to a narrower gap. So a place that symmetry doesn't fix is usually taken from those bands, and is only rough.", "The change that spin–orbit coupling makes to the gap is from HSE06 made self-consistent with it.", "In our tests on 16 gaps under 4 eV, HSE06 with the coupling was 0.2 eV narrower than measured on average, and it can be 1 eV narrower in an ionic crystal.", "Coordinates of k are in the reciprocal axes of the conventional cell."], "values": {"band_gap_eV": 5.13, "gap_type": "indirect", "valence_top_at": "near k = (0.33, −0.05, 1)", "conduction_bottom_at": "zone-boundary point k = (0, 0, 1.5)", "least_direct_gap_eV": 5.33, "least_direct_gap_at": "zone-boundary point k = (0, 0, 1.5)", "band_gap_with_spin_orbit_eV": 4.82, "least_direct_gap_with_spin_orbit_eV": 5.02}, "structure": {"cell": {"a": 4.966, "c": 21.829}, "sites": [["Pb", "3a", 0, 0, 0], ["Zn", "3b", 0, 0, 0.5], ["Se", "6c", 0, 0, 0.2449], ["O", "6c", 0, 0, 0.3207], ["O", "18f", 0.003, 0.3203, 0.2238]], "relaxed_in": "r²SCAN", "starting_structure": "a calculated one from the Alexandria database"}, "ground_state": {"method": "r²SCAN", "program": "dft", "energy_above_hull_meV_per_atom": 40, "band_gap_eV": 3.94, "band_gap_with_spin_orbit_eV": 3.68, "magnetic_order": "none"}, "run_times": {"this_property": ["HSE06 single point with band energies, 2 runs (12 atoms): 13 s (25 k-points, bands at 3 k-points) and 18 s (32 k-points, bands at 2 k-points) on 16 vCPUs (Intel Xeon).", "HSE06+SOC single point with band energies (12 atoms, 25 k-points, bands at 3 k-points): 2.4 min on 16 vCPUs (Intel Xeon).", "Together these used 46 vCPU-minutes."]}}